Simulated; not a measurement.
{"formula": "AgIn5O8", "space_group": "F-43m", "property": "plasma frequency and Fermi velocity", "method": {"name": "r²SCAN", "program": "The DFT code and BoltzTraP2 26.3.1", "known_error": "In our tests on 28 metals, its plasma frequencies missed the measured ones by 13% in the median and were mostly too high, most of all in the magnets Fe and FeSn, at 1.7 and 2.6 times the measured."}, "notes": ["BoltzTraP2 interpolated the bands from 256 irreducible k-points. The sums over the Fermi surface are at 300 K, without spin–orbit coupling. The plasma frequency is Drude's, unscreened. All electrons are taken to have one mean free path λ, which isn't calculated. Correlations that make electrons heavier are left out.", "The remaining notes are on the crystal's structure and ground state.", "r²SCAN puts Cu's and Ag's filled d levels too high, so such a compound's gap is typically 0.8 to 1.5 eV too narrow, and can close."], "caution": "Some of these results are doubtful; see the notes after them.", "values": {"plasma_frequency_eV": 0.83, "rms_fermi_velocity_1e5_m_per_s": 1.65, "resistivity_times_mean_free_path_1e-16_ohm_m2": 219}, "structure": {"cell": {"a": 9.195}, "sites": [["Ag", "4a", 0, 0, 0], ["In", "4c", 0.25, 0.25, 0.25], ["In", "16e", 0.6274, 0.6274, 0.6274], ["O", "16e", 0.3841, 0.3841, 0.3841], ["O", "16e", 0.8594, 0.8594, 0.8594]], "relaxed_in": "r²SCAN", "starting_structure": "a calculated one from the Alexandria database"}, "ground_state": {"method": "r²SCAN", "program": "dft", "energy_above_hull_meV_per_atom": 113, "magnetic_order": "none"}, "notes_on_the_results": {"notes": ["On their own k-mesh, these sums have 0.13 states per eV and atom at the Fermi level.", "In this method it has few carriers, whose number rests on a slight overlap of the bands, so these figures are only rough."]}, "run_times": {"this_property": ["r²SCAN single point with band energies, 2 runs (14 atoms, 6×6×6 k-mesh): 11 s (bands at 20 k-points) and 15 s (bands at 47 k-points) on 4 vCPUs (AMD EPYC).", "r²SCAN single point with band energies, 5 runs (14 atoms, 6×6×6 k-mesh): from 11 s (bands at 104 k-points) to 26 s (bands at 320 k-points) on 16 vCPUs (AMD EPYC), summing to 1.7 min.", "BoltzTraP2, band interpolation and Boltzmann transport, 4 runs (14 atoms, 4 bands): from 5 s (104 irreducible k-points) to 6 s (256 irreducible k-points) on 4 vCPUs (AMD EPYC), summing to 23 s.", "Together these used 30 vCPU-minutes."]}}